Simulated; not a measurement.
{"formula": "YNi2B2C", "space_group": "I4/mmm", "property": "sound speeds, the Debye temperature, and rough estimates of the thermal conductivity", "method": {"name": "Christoffel's equation for sound, starting from the crystal as relaxed in vdW-DF-cx", "program": "VASP 6.6.1", "run_in": "vdW-DF-cx", "by_quantity": ["Debye temperature, longitudinal speed of sound, transverse speed of sound: vdW-DF-cx, from the elastic constants"], "in_general": "The elastic constants, from strained cells in the ground state's own method, give the speeds and the Debye temperature. Cahill's model gives the conductivity of a glass, and Slack's formula a rough one for the crystal, with no scattering calculated and the anharmonicity guessed from Poisson's ratio. In our test on 51 measured crystals, with r²SCAN's elastic constants, Slack's was typically off by a factor of 2.6, either way. The ground state's own program gives the stresses. Our own scripts fit the elastic constants to them, and apply the published formulas."}, "structure": {"cell": {"a": 3.514, "c": 10.363}, "sites": [["Y", "2a", 0, 0, 0], ["Ni", "4d", 0, 0.5, 0.25], ["B", "4e", 0, 0, 0.3556], ["C", "2b", 0, 0, 0.5]], "relaxed_in": "vdW-DF-cx", "starting_structure": "a calculated one from the Materials Project"}, "values": {"longitudinal_sound_speed_of_a_polycrystal_in_km/s": 6.93, "shear_sound_speed_of_a_polycrystal_in_km/s": 3.53, "Debye_mean_of_the_sound_speeds_in_km/s": 3.92, "highest_sound_speed_in_any_direction_in_km/s": 7.59, "lowest_sound_speed_in_any_direction_in_km/s": 3.19, "acoustic_impedance_of_a_polycrystal_in_MRayl": 43.2, "Debye_temperature_from_the_elastic_constants_in_K": 530, "least_lattice_thermal_conductivity_at_300_K_by_Cahill's_model_in_W/(m_K)": 1.29, "lattice_thermal_conductivity_at_300_K_by_Slack's_formula_in_W/(m_K)": null}, "notes_on_the_results": {"notes": ["Sound, from the elastic constants by VASP's vdW-DF-cx: in a polycrystal 6.93 km/s lengthwise and 3.53 in shear, from a bulk modulus of 196 GPa, a shear modulus of 77.6 GPa and a density of 6.23 g/cm³. Its acoustic impedance is 43.2 MRayl.", "The three waves' speeds in km/s are 6.89, 4.68 and 3.19 along a; 6.70, 3.19 and 3.19 along c. Over all directions they range from 3.19 to 7.59.", "Debye temperature: 530 K, from a mean speed of 3.92 km/s, which is over the single crystal's directions and weights the slowest waves most.", "Cahill's model gives 1.29 W/(m K) at 300 K for the conductivity that its lattice would have as a glass, which is roughly the least that it could have.", "In vdW-DF-cx it is a metal, whose electrons carry and scatter heat, so Slack's estimate is left out."]}, "run_times": {"this_calculation": ["The learned potential PET-OMat, finite-difference Hessian to precondition DFT's relaxation, 4 runs (6 atoms): 8 to 9 s each on 4 vCPUs (AMD EPYC), summing to 34 s.", "VASP, vdW-DF-cx relaxation in a fixed cell for the elastic constants, 4 runs (6 atoms, 19×19×19 k-mesh): from 21 min to 69 min (both of those: 3 steps) on 16 vCPUs (Intel Xeon), summing to 2.8 h.", "Together these used 44 vCPU-hours."]}}